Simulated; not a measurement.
{"material": "amorphous Sn₄₂In₃₁Ga₂₇ oxide", "nominal_atomic_percent": {"Ga": 9.96, "In": 11.44, "O": 63.1, "Sn": 15.5}, "how_its_cells_were_made": "The learned potential PET-MAD-S 1.6 cooled 6 melts of about 102 atoms (starting temperature 3400 to 3900 K) at 75 to 86 K/ps, with its pressure corrected to DFT's, to 45% of their starting temperature, and then to 300 K in a few ps. VASP, in r²SCAN+rVV10 without spin, then relaxed each glass's atoms and volume at 0 K. Springs kept the hot anions from pairing. So fast a quench leaves more disorder than a real glass has, and the composition may really crystallise or unmix.", "cell": "Number 1 of 6. One cell's values scatter about the glass's.", "atoms_in_the_cell": {"Ga": 10, "In": 12, "O": 65, "Sn": 16}, "structure": {"method": "A learned potential's quench, last relaxed in r²SCAN+rVV10 by our DFT code.", "cubic_cell_side_angstrom": 10.907, "positions_angstrom": {"Ga": [[6.8, 3.02, 7.47], [10.61, 7.0, 0.71], [0.88, 8.18, 3.08], [9.42, 10.07, 0.32], [2.26, 7.15, 5.6], [5.17, 3.09, 2.74], [4.57, 4.95, 6.43], [7.55, 5.42, 5.5], [3.73, 7.99, 8.91], [10.16, 0.62, 8.54]], "In": [[10.15, 5.76, 3.62], [1.61, 2.42, 3.57], [6.96, 1.79, 10.83], [1.67, 2.95, 7.09], [7.52, 5.67, 1.34], [2.29, 10.2, 7.35], [5.93, 0.22, 3.2], [4.87, 4.93, 9.96], [7.62, 6.86, 8.68], [0.27, 8.48, 9.01], [5.42, 8.23, 6.07], [9.51, 2.75, 5.07]], "O": [[0.78, 4.44, 2.75], [1.1, 7.34, 7.14], [0.8, 6.92, 4.48], [9.12, 3.91, 3.22], [0.92, 2.24, 1.39], [9.48, 5.51, 5.61], [5.75, 5.06, 4.98], [2.72, 0.54, 10.55], [1.61, 9.28, 0.96], [9.08, 5.3, 8.48], [5.6, 4.38, 7.87], [4.67, 9.2, 7.78], [7.7, 10.68, 0.32], [9.95, 7.74, 2.52], [3.22, 5.93, 4.07], [2.71, 3.3, 8.94], [2.98, 4.74, 0.31], [10.4, 1.69, 3.48], [7.83, 3.57, 6.05], [6.92, 8.74, 9.3], [7.23, 7.84, 1.45], [4.67, 10.59, 4.83], [9.75, 8.37, 10.62], [9.28, 0.52, 5.58], [5.21, 2.93, 10.34], [9.55, 5.5, 1.13], [6.74, 5.79, 10.3], [9.24, 8.78, 4.82], [4.52, 8.35, 10.55], [2.52, 0.63, 2.64], [0.58, 6.62, 9.96], [0.63, 3.24, 5.35], [2.38, 1.06, 5.34], [2.74, 8.99, 5.77], [0.69, 9.8, 4.05], [3.92, 6.69, 6.44], [10.68, 0.12, 10.23], [0.83, 4.75, 7.85], [8.77, 2.9, 0.32], [9.4, 7.89, 7.75], [2.86, 8.55, 3.23], [5.88, 4.75, 2.24], [5.91, 8.01, 4.04], [5.56, 0.34, 9.78], [4.19, 6.7, 1.72], [7.8, 2.57, 8.93], [1.36, 6.88, 1.68], [8.49, 10.76, 8.26], [7.83, 10.25, 3.17], [7.0, 9.6, 6.44], [0.11, 10.18, 7.52], [5.06, 9.8, 1.73], [10.33, 10.55, 1.81], [10.54, 2.31, 8.09], [5.94, 1.38, 7.13], [6.07, 1.78, 1.8], [3.38, 3.48, 2.83], [3.32, 1.06, 7.7], [3.46, 6.17, 9.03], [6.94, 6.74, 6.71], [0.17, 3.96, 10.5], [3.57, 3.42, 6.13], [2.24, 9.04, 9.03], [5.52, 2.11, 4.29], [7.86, 6.24, 3.66]], "Sn": [[10.26, 3.45, 1.58], [4.36, 1.56, 5.83], [9.04, 9.64, 6.6], [10.47, 6.13, 7.17], [1.74, 5.0, 9.66], [3.84, 1.72, 9.57], [9.82, 10.72, 3.75], [5.12, 6.24, 3.48], [9.51, 3.55, 9.37], [6.29, 9.22, 0.24], [2.56, 5.29, 2.21], [7.94, 8.22, 3.35], [6.39, 10.44, 8.14], [1.27, 0.35, 0.96], [2.69, 10.29, 4.19], [3.42, 8.56, 1.33]]}}, "density": {"method": "The volume that VASP's r²SCAN+rVV10 gave after the learned potential's quench.", "known_error": "It was 4% from the measured density (root mean square) in 45 oxide glasses and dense films.", "g_per_cm3": 6.42}, "thermal_conductivity": {"method": "Calculated by the harmonic theory of Allen and Feldman, in r²SCAN+rVV10 without spin, by our plane-wave PAW DFT code. That relaxed the cell's atoms again at its volume, to 0.003 eV/Å, and found its force constants by perturbation theory, at 500 eV and Γ. They were interpolated to 4×4×4 wavevectors, with the long-ranged forces of the Born charges. A mode's diffusivity sums its couplings to the others by the heat flux, and we gave that sum's delta function a Gaussian's standard deviation of 1 meV, which is four spacings of the lower half of the modes. The modes have Bose–Einstein statistics, and the structure is frozen at every temperature. Anharmonicity, the long free paths of sound waves, any electrons' heat and a film's interfaces are left out.", "known_error": "It usually reads low, and it failed its check on films. For about 55 bulk oxide glasses at room temperature, it gave a median 0.8 of the measured value, and 0.65 to 1.1 for eight in ten. About a quarter of those were measured as diffusivities, which we multiplied by our own heat capacities. For 19 oxide and nitride films the median was 0.8 too, but that range was 0.5 to 1.6, and it predicted the changes between one laboratory's films no better than assuming none. In–Zn and In–Ga–Zn oxides read 0.45 to 0.75, and no oxide of Hf or Zr could be checked. Other temperatures are nearly unchecked, and the cold values can be much lower still, as Si₃N₄'s was at 100 K.", "at_300_k_w_per_m_k": 0.835, "along_x_y_and_z_at_300_k_w_per_m_k": [0.807, 0.857, 0.84], "by_temperature_w_per_m_k": {"100 K": 0.455, "150 K": 0.607, "200 K": 0.711, "250 K": 0.784, "300 K": 0.835, "400 K": 0.897, "500 K": 0.932, "600 K": 0.952}}, "dielectric_response": {"method": "Perturbation theory in r²SCAN+rVV10 by our DFT code, on a shifted 2×2×2 mesh, with the ions' part from the harmonic modes at Γ. One soft mode can dominate that part in a cell.", "known_error": "These weren't themselves checked against measurements. In 356 oxide cells both constants were a median 2% above those of a method in VASP, whose static constant erred by about 25% against measured oxides. That one was 1.6 to 1.8 times too high for five of nine films with much La or Zr, and only 0.4 to 0.6 of the four highest measured constants, those of Nb₂O₅, SrTa₂O₆, LaLuO₃ and a bismuth borate.", "electronic_dielectric_constant": 4.2, "static_dielectric_constant": 16.9, "mean_born_charges_e": {"Ga": 3.02, "In": 3.37, "O": -2.08, "Sn": 4.03}}, "run_times": ["r²SCAN+rVV10 relaxation, perturbation theory with a field and Allen–Feldman sums in our DFT code (103 atoms): 698 s on 16 vCPUs (AMD EPYC)."]}